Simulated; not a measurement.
{"formula": "AgHgCl", "space_group": "Pmn2_1", "property": "band gap", "method": {"name": "HSE06, without phonons or spin–orbit coupling, but for the values that name the coupling", "program": "dft", "known_error": "In our tests on 80 compounds of Cu or Ag, HSE06 missed the measured gap by 0.35 eV on average, and was usually too narrow."}, "notes": ["HSE06's band edges were sought on its k-mesh, at points where the ground state's bands lie at or near their edges, and where its own levels pointed to a narrower gap. So a place that symmetry doesn't fix is usually taken from those bands, and is only rough.", "The change that spin–orbit coupling makes to the gap is from HSE06 made self-consistent with it.", "Coordinates of k are in the reciprocal axes of the conventional cell."], "values": {"band_gap_eV": 0.31, "gap_type": "indirect", "valence_top_at": "near k = (0.35, 0, 0)", "conduction_bottom_at": "zone-boundary point k = (0.5, 0, 0.5)", "least_direct_gap_eV": 0.71, "least_direct_gap_at": "near k = (0.35, 0, 0)", "band_gap_with_spin_orbit_eV": 0.22, "least_direct_gap_with_spin_orbit_eV": 0.44}, "structure": {"cell": {"a": 3.612, "b": 6.993, "c": 5.574}, "sites": [["Ag", "2a", 0, 0.2143, 0], ["Hg", "2a", 0, 0.5735, 0.2211], ["Cl", "2a", 0, 0.877, 0.8244]], "relaxed_in": "r²SCAN+rVV10", "starting_structure": "a calculated one from the Alexandria database"}, "ground_state": {"method": "r²SCAN+rVV10", "program": "dft", "energy_above_hull_meV_per_atom": 57, "band_gap_eV": 0.28, "band_gap_with_spin_orbit_eV": 0.21, "magnetic_order": "none"}, "run_times": {"this_property": ["HSE06 single point with band energies, 4 runs (6 atoms): from 14 s (108 k-points, bands at 6 k-points) to 38 s (108 k-points, bands at 7 k-points) on 16 vCPUs, summing to 98 s.", "HSE06 single point (6 atoms, 108 k-points): 9 s on 16 vCPUs (AMD EPYC).", "HSE06+SOC single point with band energies (6 atoms, 45 k-points, bands at 2 k-points): 40 s on 16 vCPUs (AMD EPYC).", "Together these used 39 vCPU-minutes."]}}